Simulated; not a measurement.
{"formula": "Co4Al", "space_group": "I4/m", "property": "Bader charges", "method": {"name": "r²SCAN, with Bader's analysis of the density", "program": "our DFT code", "known_error": "In our tests on over 100 crystals, our DFT code's and VASP's mean charges of an element differed by 0.01 e in the median, and by about 0.3 e at most, in perchlorates, where our DFT code's match a calculation with all the electrons."}, "notes": ["A Bader charge is not an oxidation state: in a salt it's usually smaller, and in an alloy it also counts how the atoms share the space.", "Our own script averages the atoms' charges, and gives any maximum of the density on a bond between two like atoms of a non-metal or metalloid to those atoms.", "Electrons between the atoms, as in an electride, count as an atom's unless the density has a maximum there.", "The remaining notes are on the crystal's structure and ground state.", "r²SCAN puts the magnetic metals Cr, Fe and Co too low in energy beside many of their compounds, so one that has been made can seem unstable, most of all where that element is among its competing phases.", "r²SCAN can give a metal moments that are too large, or that the real one lacks, and can choose the wrong order."], "values": {"mean_charges_e": {"Co": -0.47, "Al": 1.89}, "mean_basin_volumes_Å3": {"Co": 12.8, "Al": 5.6}}, "structure": {"cell": {"a": 5.594, "c": 3.628}, "sites": [["Co", "8h", 0.196, 0.4036, 0], ["Al", "2a", 0, 0, 0]], "relaxed_in": "r²SCAN", "starting_structure": "a calculated one from the Alexandria database"}, "ground_state": {"method": "r²SCAN", "program": "our DFT code", "energy_above_hull_meV_per_atom": 91, "magnetic_order": "ferromagnetic"}, "run_times": {"this_property": ["Our DFT code, r²SCAN single point with Bader charges (5 atoms, 2,048 k-points, spin-polarised): 77 s on 4 vCPUs (AMD EPYC)."]}}